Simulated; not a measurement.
{"formula": "BaRh2O4", "space_group": "Pmmn", "property": "band gap", "method": {"name": "HSE06, without phonons or spin–orbit coupling, but for the values that name the coupling", "program": "dft", "known_error": "In our tests on 13 compounds of Ru, Rh or Os without moments, to which it gave under 2.3 eV, HSE06's gap was always wider than the measured one, by 0.35 eV on average."}, "notes": ["If this gap lies between the filled and the empty d levels of Rh, excitations within that shell can absorb light far below it.", "HSE06's band edges were sought on its k-mesh, at points where the ground state's bands lie at or near their edges, and where its own levels pointed to a narrower gap. So a place that symmetry doesn't fix is usually taken from those bands, and is only rough.", "Coordinates of k are in the reciprocal axes of the conventional cell."], "structure": {"origin_choice": 2, "cell": {"a": 6.231, "b": 11.932, "c": 5.406}, "sites": [["Ba", "2a", 0.25, 0.25, 0.1357], ["Ba", "2b", 0.25, 0.75, 0.455], ["Rh", "4c", 0, 0, 0], ["Rh", "4e", 0.25, 0.0036, 0.4997], ["O", "4e", 0.25, 0.0855, 0.8304], ["O", "4e", 0.25, 0.5813, 0.1652], ["O", "8g", 0.0036, 0.5866, 0.6661]], "relaxed_in": "r²SCAN", "starting_structure": "a guess, made by putting other elements into another crystal's structure, and relaxing or resizing it with learned potentials"}, "values": {"band_gap_eV": 3.2, "gap_type": "indirect", "valence_top_at": "near k = (0.33, 0, 0)", "conduction_bottom_at": "zone-boundary point k = (0, 0, 0.5)", "least_direct_gap_eV": 3.26, "least_direct_gap_at": "zone-boundary point k = (0, 0, 0.5)", "band_gap_with_spin_orbit_eV": 3.19}, "ground_state": {"method": "r²SCAN", "program": "dft", "energy_above_hull_meV_per_atom": 1, "band_gap_eV": 1.76, "magnetic_order": "none"}, "notes_on_the_results": {"notes": ["The gap with spin–orbit coupling is HSE06's, less the 0.01 eV that the coupling takes from the gap in r²SCAN on this structure."]}, "run_times": {"this_property": ["HSE06 single point with band energies (28 atoms, 30 k-points, bands at 8 k-points): 48 s on 16 vCPUs (AMD EPYC).", "r²SCAN+SOC single point with band energies (28 atoms, 24 k-points, with a search for the band edges over many further k-points): 30 s on 16 vCPUs (Intel Xeon).", "Together these used 21 vCPU-minutes.", "Of these, the runs added for a study of the band edges with spin–orbit coupling (methods run: r²SCAN+SOC) used 8.0 vCPU-minutes.", "A calculation may also rest on runs that weren't added for it."]}}